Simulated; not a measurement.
{"property": "core-level binding energies and their shifts (XPS)", "surface": "4H-SiC(0001), with one OH on each top Si atom", "species": "O (oxygen atom), after a reaction on the surface. It has become HO2 (with OH from the slab, bonded to the surface's Si). Within the slab 1 Si–O bond opened.", "structure_from": "r²SCAN+rVV10 in our DFT code relaxed it, after a search with a learned potential. That search was for the whole adsorbate and met this product on the way, so other products may lie lower, and the barrier to it wasn't calculated. In that functional it lies at -1.50 eV from the clean slab and the free adsorbate.", "series": ["Core levels of the products of the adsorption of single atoms on 4H-SiC(0001), with one OH on each top Si atom, changing the element", "Core levels of the products of the adsorption of OHx on 4H-SiC(0001), with one OH on each top Si atom, changing the number of H", "Core levels of the products of the adsorption of O on hydroxylated (0001) faces of semiconductors, changing the compound"], "slab": "The slab was cut from the bulk crystal, with 4 bilayers and an H-capped back. The lowest bilayer and its H are held. The best arrangements from annealing with the learned potential PET-MAD-S were at most 0.01 eV lower in DFT. Here its cell has 48 C, 48 Si, 24 H and 13 O in all, on 0.98 nm², which makes 1.02 of the added species per nm². The full, ordered layer is an idealised ending. It ends on a hexagonally stacked bilayer, which is one of this polytype's two sorts of terrace.", "definition": "A binding energy is the energy that takes one electron out of that atom's core shell, with the other electrons relaxed and the nuclei held, as in the main line of an X-ray photoelectron spectrum (XPS). It counts from the clean face's vacuum level, with the substrate's own lines held where they are on the clean face, as spectra are aligned in practice. A measured spectrum counts from the sample's Fermi level, and so lies several eV lower, so it's the distances between the lines here, the substrate's included, that compare with one. A shift is this line less the other, so that a positive one is a higher binding energy. Its initial-state part is the change in the depth of the shell's Kohn–Sham level without a hole, and its final-state part is the rest, which is negative where the hole is better screened. Satellites, multiplets and vibrations are left out.", "method": "Plane-wave PAW DFT in VASP 6.6.1, in r²SCAN, HSE06 and PBEsol, all on that one structure, with a cutoff of 450 eV, real-space projectors, Gaussian smearing of 0.05 eV, the Γ point, and the Coulomb kernel cut off across the vacuum. The PAW files are C, Si_GW, H and O. Each energy is the difference of two self-consistent total energies, with and without the hole (ΔSCF). The hole is spherical and has no spin, and the rest of the core is frozen. The runs have no spin. The electron leaves the slab. Our own classical correction turns the thin slab, with a hole in every cell, into a thick solid with one hole. It treats the hole as a charge in a layered dielectric (after Komsa and Pasquarello, Phys. Rev. Lett. 110, 095505, 2013), whose permittivity is the slab's own answer to a field in r²SCAN. With a hole the bands' fillings are held, with few or no empty bands, so VASP's warnings of too few bands and of their order are expected. The energy is minimised until a step gains under 3 meV, or for at most 16 steps (twice, if those still gain over 30), in PBEsol from the ground state's orbitals, and then in each other functional from the last one's. That aims at the state which grows out of the ground state, though where the hole pulls an empty level down, electrons can drift into it. Charges are Bader's, from critic2, and count the hole's own. They're only a rough guide to a shift, since a hole makes its atom's basin swell, and the border between two atoms of one element moves easily. So a species' gain of Bader electrons overstates what the hole draws from the slab, most of all where its atom is bonded to the surface. A bond here is a distance within about 0.4 Å of the sum of two covalent radii.", "scale": "The calculation gives only differences, so each functional is made to match one measured line of each element, which no shift depends on: O 1s at 539.9 eV in H2O gas (as given by Ozaki et al., 2016); Si 2p3/2 at 107.1 eV in SiH4 gas (our estimate from the 107.3 eV that Ozaki et al., 2016 give for Si 2p, which we take for the doublet's centre); C 1s at 290.84 eV in CH4 gas (as given by Wang and Chong, 2025).", "known_errors": "Our lab check was on bare and ended faces of Si, Ge, diamond and SiC, small organic molecules on Si and Ge, and bare III–V faces. r²SCAN missed 31 measured shifts between two lines of one element in one sample by 0.12 eV on average, or 25% of their mean size (HSE06 by 0.12 eV and PBEsol by 0.14 eV), and by 0.6 at most, and had the right sign in 24 of the 25 of 0.2 eV or more. It missed 6 distances between lines of unlike elements by 0.17 eV on average, or 0.06% (HSE06 by 0.16 eV and PBEsol by 0.24 eV), and by 0.3 at most. In a change of those from one species or surface to another it missed by 0.23 eV, or 25% of the changes' mean size. That met our own marks. On the molecules by which we chose the PAW files, r²SCAN's shifts differed on average from those of all-electron PySCF, whose whole core relaxes, by 0.03 eV for O (2%; 8 molecules; 0.05 eV in the final-state part alone), 0.18 eV for Si (7%; 6 molecules; 0.11 eV in the final-state part alone) and 0.05 eV for C (1%; 10 molecules; 0.03 eV in the final-state part alone). In tests on a few insulators and semiconductors, a line moved by 0.03 eV on average and 0.16 at most with the holes twice as far apart, at the same coverage (21 holes, in PBEsol); by 0.03 eV on average and 0.10 at most with a thicker slab (9 holes, in PBEsol); by 0.01 eV on average and 0.08 at most with a finer k-mesh (15 holes, in PBEsol); by 0.03 eV on average and 0.13 at most with a cutoff of 600 eV and exact projectors (9 holes, in r²SCAN). Between our thin slabs of one compound, the distance of the substrate's own lines from each other varies by up to about 0.4 eV (0.7 in SrTiO₃). No shift of a surface species from a free molecule was checked against measurements, and such a one also has the error of the face's vacuum level. The lines are for this coverage, and include the field of the species in the other cells. In three PBEsol tests outside metals, a quarter of the coverage moved a line by 0.14 to 0.37 eV, or 14 to 27% of the species' change to the vacuum level. A line also depends on its structure: bonds 0.02 Å shorter moved one molecule's Hf 4f by 0.22 eV.", "substrate": {"about": "Its own lines are of a hole on one atom near the clean slab's middle, which is only 6 Å under its outermost atoms, moved by their initial-state shifts to the mean of that element's atoms there.", "binding_energy_eV": {"Si 2p3/2": {"r²SCAN": 105.33, "HSE06": 105.47, "PBEsol": 105.29}, "C 1s": {"r²SCAN": 287.65, "HSE06": 287.85, "PBEsol": 287.87}}, "electronic_permittivity_in_the_slab's_middle_in_r²SCAN": 6.7, "change_of_the_vacuum_level_from_the_clean_face's_in_r²SCAN_eV": 0.26}, "lines": [{"line": "O 1s", "atom": "O1", "which_is": "O, bonded to O and Si of the surface", "atoms_like_it_with_itself": 1, "bond_lengths_ang": {"surface O": [1.45], "surface Si": [1.68]}, "height_over_the_clean_face's_outermost_heavy_atom_ang": 0.0, "doubt": "Its energy was slow to settle, probably as electrons drifted into a level that the hole pulls down. So every functional's value may include some or all of that transfer, and a measured line may be split, or lie higher. ", "binding_energy_eV": {"r²SCAN": 537.52, "HSE06": 537.64, "PBEsol": 537.56}, "shifts": [{"from": "free H2O's O bonded to 2 H", "eV": {"r²SCAN": -2.37, "HSE06": -2.26, "PBEsol": -2.35}, "initial-state_part_in_r²SCAN_eV": 1.31, "final-state_part_in_r²SCAN_eV": -3.68}], "in_r²SCAN": {"bader_charge_without_and_with_the_hole_e": [-0.82, -0.46], "species'_gain_of_bader_electrons_with_the_hole": 0.63, "correction_for_the_hole's_images_already_included_eV": 3.19}}, {"line": "Si 2p3/2", "atom": "Si2", "which_is": "surface Si bonded to 3 C, and to O of the species", "atoms_like_it_with_itself": 1, "bond_lengths_ang": {"C": [1.87, 1.87, 1.88], "species O": [1.68]}, "height_over_the_clean_face's_outermost_heavy_atom_ang": -1.7, "binding_energy_eV": {"r²SCAN": 105.74, "HSE06": 105.87, "PBEsol": 105.65}, "shifts": [{"from": "the substrate's own line", "eV": {"r²SCAN": 0.41, "HSE06": 0.4, "PBEsol": 0.36}, "initial-state_part_in_r²SCAN_eV": 0.11, "final-state_part_in_r²SCAN_eV": 0.3}], "in_r²SCAN": {"bader_charge_without_and_with_the_hole_e": [2.86, 2.05], "correction_for_the_hole's_images_already_included_eV": 3.03}}, {"line": "O 1s", "atom": "O3", "which_is": "surface O bonded to H, and to O of the species", "atoms_like_it_with_itself": 1, "bond_lengths_ang": {"H": [0.98], "species O": [1.45]}, "hydrogen_bonds": ["donated to O, 1.84 Å from the H", "accepted from O, 1.71 Å from the H"], "height_over_the_clean_face's_outermost_heavy_atom_ang": 0.9, "doubt": "Its energy was slow to settle, probably as electrons drifted into a level that the hole pulls down. So every functional's value may include some or all of that transfer, and a measured line may be split, or lie higher. ", "binding_energy_eV": {"r²SCAN": 538.01, "HSE06": 538.19, "PBEsol": 537.99}, "in_r²SCAN": {"bader_charge_without_and_with_the_hole_e": [-0.68, null], "correction_for_the_hole's_images_already_included_eV": 3.24}}], "agreement_of_the_functionals": {"shifts_whose_sign_they_agree_on": 2, "shifts_whose_sign_they_disagree_on": 0, "their_mean_span": "0.08 eV, or 6% of the shifts' mean size"}, "clean_face's_top_atoms'_binding_energies_in_r²SCAN_eV": ["O bonded to H and Si, 0.0 Å deep: 536.83", "Si bonded to O and 3 C, 1.6 Å deep: 105.71"], "structure": {"about": "In Å, with z along the outward normal. The atoms with lines are numbered, and the rest of the species and the slab's nearest atoms follow.", "cell_ang": [[10.652, 0.0, 0.0], [-5.326, 9.225, 0.0], [0.0, 0.0, 22.0]], "atoms": ["O1 0.00 0.00 0.00", "Si2 0.13 0.26 -1.66", "O3 0.60 0.98 0.88", "H 0.06 1.78 0.73", "H 2.21 1.41 0.47", "C 1.91 0.26 -2.23", "C -0.77 -1.27 -2.24", "C -0.75 1.82 -2.22", "H -0.51 -2.32 0.44", "O 3.00 1.74 0.00", "O 0.14 3.48 0.02", "H 2.11 -1.76 0.43", "O 0.23 -2.77 0.02", "O -2.48 -1.38 0.02", "Si 1.90 0.27 -4.13", "O -2.47 1.78 0.02", "Si -0.76 -1.27 -4.14", "Si -0.76 1.81 -4.13", "Si 0.13 -2.80 -1.63", "Si -2.53 1.79 -1.62", "Si -2.54 -1.29 -1.62", "Si 2.80 -1.29 -1.63", "Si 2.82 1.80 -1.63", "C 0.13 0.27 -4.76", "Si 0.13 3.37 -1.65", "O 2.90 -1.37 0.02", "H -0.64 3.96 0.34"]}, "run_times": ["the ground state of a slab in VASP, in PBEsol and then r²SCAN and then HSE06, with its answer to a field (133 atoms): 993 s on 16 vCPUs (AMD EPYC).", "a core hole of a slab in VASP, in PBEsol and then r²SCAN and then HSE06, 3 runs (133 atoms): 459 to 761 s each on 16 vCPUs (AMD EPYC, Intel Xeon)."]}